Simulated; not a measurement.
{"formula": "CaYMg6", "space_group": "Amm2", "property": "plasma frequency and Fermi velocity", "method": {"name": "r²SCAN", "program": "The DFT code and BoltzTraP2 26.3.1", "known_error": "In our tests on 28 metals, its plasma frequencies missed the measured ones by 13% in the median and were mostly too high, most of all in the magnets Fe and FeSn, at 1.7 and 2.6 times the measured."}, "notes": ["BoltzTraP2 interpolated the bands from 1165 irreducible k-points. The sums over the Fermi surface are at 300 K, without spin–orbit coupling. The plasma frequency is Drude's, unscreened. All electrons are taken to have one mean free path λ, which isn't calculated. Correlations that make electrons heavier are left out."], "caution": "The crystal's structure or ground state is in some doubt; see the notes after the results.", "values": {"plasma_frequency_eV": 4.14, "rms_fermi_velocity_1e5_m_per_s": 5.16, "resistivity_times_mean_free_path_1e-16_ohm_m2": 15.7, "lowest_plasma_frequency_eV": 3.98, "highest_plasma_frequency_eV": 4.22, "resistivity_times_mean_free_path_along_best_axis_1e-16_ohm_m2": 15.5, "resistivity_times_mean_free_path_along_worst_axis_1e-16_ohm_m2": 15.8}, "structure": {"cell": {"a": 5.214, "b": 6.88, "c": 11.563}, "sites": [["Ca", "2a", 0, 0, 0], ["Y", "2b", 0.5, 0, 0.317], ["Mg", "2a", 0, 0, 0.493], ["Mg", "2b", 0.5, 0, 0.8178], ["Mg", "4d", 0, 0.2368, 0.7435], ["Mg", "4e", 0.5, 0.2302, 0.5748]], "relaxed_in": "r²SCAN", "starting_structure": "a calculated one from the Materials Project"}, "ground_state": {"method": "r²SCAN", "program": "dft", "energy_above_hull_meV_per_atom": 38, "magnetic_order": "none"}, "notes_on_the_results": {"notes": ["The plasma frequency is 4.22 eV along c, 4.21 along b and 3.98 along a, with a root mean square of 4.14. On their own k-mesh, these sums have 0.64 states per eV and atom at the Fermi level.", "The resistivity times λ is 15.5 × 10⁻¹⁶ Ω m² along b, 15.7 along c and 15.8 along a, with a harmonic mean of 15.7.", "The remaining notes are on the crystal's structure and ground state.", "Learned potentials relaxed some other structures of this formula and put them higher, and DFT didn't calculate them, so one may still be lower."]}, "run_times": {"this_property": ["r²SCAN single point with band energies (8 atoms, 252 k-points, bands at 72 k-points): 27 s on 4 vCPUs (AMD EPYC).", "r²SCAN single point with band energies, 6 runs (8 atoms, 252 k-points): from 13 s (bands at 176 k-points) to 36 s (bands at 1,165 k-points) on 16 vCPUs (AMD EPYC), summing to 1.9 min.", "BoltzTraP2, band interpolation and Boltzmann transport, 4 runs (8 atoms, 6 bands): from 4 s (176 irreducible k-points) to 10 s (1,165 irreducible k-points) on 4 vCPUs (AMD EPYC), summing to 24 s.", "Together these used 34 vCPU-minutes."]}}